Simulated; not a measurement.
{"formula": "BaLa2ZnO5", "space_group": "I4/mcm", "property": "the electronic and static permittivities, Born charges and optical vibrations at Γ", "method": {"name": "the dielectric response, starting from the crystal as relaxed in BLYP", "program": "our DFT code", "run_in": "BLYP", "as_run": ["Our DFT code calculated the response to a field and the vibrations at Γ by perturbation theory in BLYP, for the relaxed crystal. The k-mesh may be coarse for the vibrations. It wasn't refined further, since a small error in their forces would change the static permittivity by under 4%."], "by_quantity": ["birefringence: BLYP, of the electrons alone, at long wavelengths; in size", "refractive index: BLYP, of the electrons alone, at long wavelengths"], "in_general": "Perturbation theory gives the electronic permittivity and, except in most magnets, the Born charges. Where it can't take the ground state's functional, another stands in. Harmonic vibrations give the ions' part. Against measurements, r²SCAN's electronic permittivity was typically 5% off (HSE06's 2%), at worst 31% high or 66% low, and the top frequency 3%. Across 120 crystals, r²SCAN's static permittivity was typically 4% off below 20, and 21% above. Our DFT code gives the electrons' response and force constants. A repeat uses VASP. Our own scripts take slopes where runs give only forces or Berry phases, impose symmetry and sum rules, find the modes, and apply Gonze and Lee's formulas."}, "notes": ["Our DFT code calculated the response to a field and the vibrations at Γ by perturbation theory in BLYP, for the relaxed crystal. The k-mesh may be coarse for the vibrations. It wasn't refined further, since a small error in their forces would change the static permittivity by under 4%."], "structure": {"cell": {"a": 7.04, "c": 11.855}, "sites": [["Ba", "4a", 0, 0, 0.25], ["La", "8h", 0.1782, 0.6782, 0], ["Zn", "4b", 0, 0.5, 0.25], ["O", "4c", 0, 0, 0], ["O", "16l", 0.1448, 0.6448, 0.3669]], "relaxed_in": "BLYP", "starting_structure": "a measured one from the Crystallography Open Database"}, "values": {"electronic_permittivity": 4.62, "static_permittivity": 51.7, "refractive_index": 2.15, "birefringence": 0.022, "lowest_optical_vibration_at_Γ_in_cm⁻¹": 51, "highest_vibration_at_Γ_without_the_longitudinal_shift_in_cm⁻¹": 580, "highest_vibration_at_Γ_with_the_longitudinal_shift_in_cm⁻¹": 582}, "notes_on_the_results": {"notes": ["Electronic permittivity ε∞, with the ions held: 4.65 in the plane of a and b and 4.56 along c, with a mean of 4.62. Well below the gap and above the vibrations, the mean gives a refractive index of 2.150, and the birefringence is 0.022, with the lower index for a field along c.", "Born charges in e, as means over directions: Ba +2.71 (principal values +2.54, +2.54 and +3.05), La +4.09 (principal values +3.57, +4.15 and +4.55), Zn +2.05 (principal values +1.74, +1.74 and +2.68), O1 −2.72 (principal values −3.09, −3.09 and −1.96), O2 −2.56 (principal values −3.23, −2.22 and −2.22).", "Static permittivity, with the ions free and the cell held: 59.7 in the plane of a and b and 35.6 along c, with a mean of 51.7. Of the 47.1 that the ions add to the mean, 22.8 comes from the vibration at 103 cm⁻¹ (kinetic energy 43% La, 40% O and 17% Zn), 7.13 from that at 78 cm⁻¹ (69% Ba, 16% La and 14% O) and 6.06 from that at 84 cm⁻¹ (68% Ba and 20% O). The polar vibrations' mean frequency, weighted by what each adds and taken over inverse squares, is 102 cm⁻¹.", "Optical vibrations at Γ, without the longitudinal shift, run from 51 to 580 cm⁻¹, and number 51. The lowest one's kinetic energy is 79% Ba and 18% La, and the highest one's 100% O. With the field that a long polar wave brings, the highest frequency in any direction is 582 cm⁻¹, and that vibration's kinetic energy is 88% O."]}, "run_times": {"this_calculation": ["Our DFT code, BLYP DFPT Γ-point phonons, permittivity and Born charges with their ground state (18 atoms, 32 k-points, 32-point k-mesh for the density and further k-points of its own for the field's response): 26 s on 16 vCPUs (AMD EPYC)."]}}